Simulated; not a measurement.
{"formula": "KBrCl", "space_group": "C2/m", "property": "band gap", "method": {"name": "HSE06, without phonons or spin–orbit coupling, but for the values that name the coupling", "program": "dft", "known_error": "In our tests on 150 semiconductors to which it gave 1 to 4 eV, HSE06 missed the measured gap by 0.3 eV on average, and was up to about 1 eV too narrow in ionic ones."}, "notes": ["In our tests on 16 gaps under 4 eV, HSE06 with the coupling was 0.2 eV narrower than measured on average, and it can be 1 eV narrower in an ionic crystal.", "Coordinates of k are in the reciprocal axes of the conventional cell."], "structure": {"cell": {"a": 20.871, "b": 4.337, "c": 4.351, "beta": 92.08}, "sites": [["K", "4i", 0.165, 0, 0.2319], ["Br", "4i", 0.4464, 0, 0.0919], ["Cl", "4i", 0.3149, 0, 0.2712]], "relaxed_in": "r²SCAN+rVV10", "starting_structure": "a calculated one from the Alexandria database"}, "values": {"band_gap_eV": 3.6, "gap_type": "direct", "valence_top_at": "zone-boundary point k = (1, 0, 0)", "conduction_bottom_at": "zone-boundary point k = (1, 0, 0)", "least_direct_gap_eV": 3.6, "band_gap_with_spin_orbit_eV": 3.53}, "ground_state": {"method": "r²SCAN+rVV10", "program": "dft", "energy_above_hull_meV_per_atom": 16, "band_gap_eV": 2.68, "magnetic_order": "none"}, "notes_on_the_results": {"notes": ["The gap with spin–orbit coupling is HSE06's, less the 0.07 eV that the coupling takes from the gap in r²SCAN on this structure."]}, "run_times": {"this_property": ["HSE06 single point with band energies (6 atoms, 64 k-points, bands at 5 k-points): 12 s on 16 vCPUs (AMD EPYC).", "r²SCAN single point, 2 runs (6 atoms): 4 s (60 k-points) and 8 s (200 k-points) on 4 vCPUs (AMD EPYC).", "r²SCAN single point with band energies, 2 runs (6 atoms, 60 k-points): 5 s (bands at 16 k-points) and 8 s (bands at 99 k-points) on 4 vCPUs (AMD EPYC).", "r²SCAN+SOC single point with band energies (6 atoms, 60 k-points, with a search for the band edges over many further k-points): 8 s on 16 vCPUs (Intel Xeon).", "Together these used 7.0 vCPU-minutes.", "Of these, the runs added for a study of the band edges with spin–orbit coupling (methods run: r²SCAN, r²SCAN+SOC) used 3.8 vCPU-minutes.", "A calculation may also rest on runs that weren't added for it."]}}